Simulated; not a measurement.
{"formula": "AlPaTiO6", "space_group": "P-31c", "property": "band gap", "method": {"name": "HSE06, without phonons or spin–orbit coupling, but for the values that name the coupling", "program": "dft", "known_error": "In our three tests on gaps that end in an empty f level, HSE06 without spin–orbit coupling lay 0 to 1.1 eV above the measured optical gap."}, "notes": ["HSE06's band edges were sought on its k-mesh, at points where the ground state's bands lie at or near their edges, and where its own levels pointed to a narrower gap. So a place that symmetry doesn't fix is usually taken from those bands, and is only rough.", "The change that spin–orbit coupling makes to the gap is from HSE06 made self-consistent with it.", "Coordinates of k are in the reciprocal axes of the conventional cell.", "The remaining notes are on the crystal's structure and ground state.", "Few compounds of Pa have been made, so a missing competing phase is likelier than usual."], "values": {"band_gap_eV": 4.49, "gap_type": "indirect", "valence_top_at": "near k = (0.25, 0, 0)", "conduction_bottom_at": "M", "least_direct_gap_eV": 4.55, "least_direct_gap_at": "M", "band_gap_with_spin_orbit_eV": 4.44, "least_direct_gap_with_spin_orbit_eV": 4.5}, "structure": {"cell": {"a": 4.975, "c": 9.522}, "sites": [["Al", "2c", "1/3", "2/3", 0.25], ["Pa", "2b", 0, 0, 0], ["Ti", "2d", "2/3", "1/3", 0.25], ["O", "12i", 0.0078, 0.358, 0.1386]], "relaxed_in": "r²SCAN", "starting_structure": "a calculated one from the Alexandria database"}, "ground_state": {"method": "r²SCAN", "program": "dft", "energy_above_hull_meV_per_atom": 14, "band_gap_eV": 3.19, "band_gap_with_spin_orbit_eV": 3.06, "magnetic_order": "none"}, "run_times": {"this_property": ["HSE06 single point with band energies (18 atoms, 32 k-points, bands at 1 k-point): 16 s on 16 vCPUs (AMD EPYC).", "HSE06 single point (18 atoms, 32 k-points): 11 s on 16 vCPUs (AMD EPYC).", "HSE06+SOC single point (18 atoms, 32 k-points): 4.0 min on 16 vCPUs (Intel Xeon).", "Together these used 71 vCPU-minutes."]}}